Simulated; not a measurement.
{"formula": "CsSn2MoF8", "space_group": "P-1", "property": "band gap", "method": {"name": "HSE06, without phonons or spin–orbit coupling", "program": "dft", "known_error": "In our one test on a magnet of a 4d or 5d metal HSE06's gap was about 2 eV wider than the measured one, and in 44 magnetic insulators of 3d metals it missed by 0.7 eV on average."}, "notes": ["The least direct gap is taken within one spin.", "Excitations within a partly filled d shell can absorb light far below this gap.", "Spin–orbit coupling, which is left out, may change this gap.", "An atomic sphere holds only a third to three quarters of a 4d or 5d ion's spin.", "Coordinates of k are in the reciprocal axes of the conventional cell.", "The remaining notes are on the crystal's structure and ground state.", "The gap in r²SCAN+U may be too narrow, but a U on Mo or W can also open a gap in a crystal that is really a metal.", "r²SCAN+U can choose the wrong magnetic order, or give one to a crystal that really has none."], "caution": "The crystal's structure or ground state is in some doubt; see the notes after the results.", "values": {"band_gap_eV": 3.35, "gap_type": "between opposite spins", "valence_top_at": "zone-boundary point k = (0, 0.5, 0)", "conduction_bottom_at": "Γ", "least_direct_gap_eV": 3.52, "least_direct_gap_at": "Γ", "band_gap_with_spin_orbit_eV": null, "sizes_of_the_largest_moments_within_atomic_spheres_μB": {"Mo": 1.76}}, "structure": {"cell": {"a": 5.566, "b": 5.122, "c": 8.129, "alpha": 86.51, "beta": 93.31, "gamma": 84.08}, "sites": [["Cs", "1a", 0, 0, 0], ["Sn", "2i", 0.4521, 0.4902, 0.2946], ["Mo", "1b", 0, 0, 0.5], ["F", "2i", 0.079, 0.6871, 0.356], ["F", "2i", 0.2526, 0.8563, 0.6909], ["F", "2i", 0.2711, 0.1645, 0.3765], ["F", "2i", 0.2952, 0.4245, 0.0749]], "relaxed_in": "r²SCAN+U (U = 2.7 eV on Mo)", "starting_structure": "a calculated one from the Alexandria database"}, "ground_state": {"method": "r²SCAN+U", "program": "dft", "energy_above_hull_meV_per_atom": 31, "band_gap_eV": 3.23, "band_gap_with_spin_orbit_eV": 3.21, "magnetic_order": "ferromagnetic", "kind_of_order_is_decided_in_this_method": false}, "notes_on_the_results": {"notes": ["The valence top is in the majority spin, and the conduction bottom in the other.", "HSE06 with spin–orbit coupling isn't set up here for magnets. The change that the coupling makes in r²SCAN+U would leave a gap of 3.33 eV, but what it does to this partly filled shell there needn't hold in HSE06.", "The remaining notes are on the crystal's structure and ground state.", "The crystal's relaxation moved far from the starting structure.", "Started from a learned potential's guess instead, DFT relaxes the crystal into another form, with space group P-1 and 19.02 Å³ per atom, which is 16 meV per atom lower, and which the energy above the hull doesn't count.", "The magnetic order is undecided, since the lowest states are too close to rank with confidence.", "The gap depends on the order: in r²SCAN+U and on the same k-points, another state, with opposed spins and no net moment, has a gap that is 0.06 eV wider."]}, "run_times": {"this_property": ["HSE06 single point with band energies (12 atoms, 24 k-points, bands at 6 k-points, spin-polarised): 14 s on 16 vCPUs (AMD EPYC).", "PBEsol+U single point (12 atoms, 12 k-points, spin-polarised): 9 s on 4 vCPUs (Intel Xeon).", "HSE06 single point (12 atoms, 24 k-points, spin-polarised): 25 s on 16 vCPUs (Intel Xeon).", "Together these used 11 vCPU-minutes."]}}